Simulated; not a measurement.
{"formula": "Bi2ZnO4", "space_group": "C2/m", "property": "effective masses", "method": {"name": "r²SCAN without spin–orbit coupling or phonons, as the bare bands' conductivity masses, averaged over each edge's carriers at 300 K", "program": "The DFT code and BoltzTraP2 26.3.1", "known_error": "In our tests against HSE06 with spin–orbit coupling, r²SCAN's mean masses were 8% off for the electrons of 12 semiconductors and 13% off for the holes of nine, which were mostly too light."}, "notes": ["The layers lie in the ab plane.", "By the lengths of its bonds it only just counts as layered, so the mass within its layers needn't be that of separate sheets.", "A carrier's mass is the harmonic mean over directions.", "The distance to the next band is the least at one k-point, among the states within 0.1 eV of the edge.", "Spin–orbit coupling on its heavy atoms can change the masses markedly.", "Coordinates of k are in the reciprocal axes of the conventional cell.", "The remaining notes are on the crystal's structure and ground state.", "The gap of an oxide of Zn, Cd, In or tetravalent Sn in r²SCAN is often half the real one."], "caution": "The crystal's structure or ground state is in some doubt; see the notes after the results.", "values": {"electron_mass_mₑ": 0.53, "electron_masses_by_direction_mₑ": {"at 8° from the normal to the bc plane": 0.37, "along b": 0.43, "at 8° from c": 1.6}, "electron_mass_within_layers_mₑ": 0.46, "electron_density_of_states_mass_mₑ": 0.62, "effective_density_of_conduction_states_at_300_K_per_cm3": 1.2e+19, "conduction_bottom_at": "zone-boundary point k = (1, 0, 0)", "distance_to_the_next_conduction_band_eV": 1.4, "hole_mass_mₑ": 1.1, "hole_masses_by_direction_mₑ": {"along b": 0.89, "at 2° from [10−1]": 0.96, "at 25° from [101]": 1.9}, "hole_mass_within_layers_mₑ": 0.97, "hole_density_of_states_mass_mₑ": 1.1, "effective_density_of_valence_states_at_300_K_per_cm3": 2.9e+19, "valence_top_at": "zone-boundary point k = (1, 0, −0.5)", "distance_to_the_next_valence_band_eV": 0.58}, "structure": {"cell": {"a": 10.321, "b": 3.416, "c": 6.657, "beta": 116.09}, "sites": [["Bi", "4i", 0.2024, 0, 0.7278], ["Zn", "2a", 0, 0, 0], ["O", "4i", 0.1691, 0, 0.2997], ["O", "4i", 0.376, 0, 0.0575]], "relaxed_in": "r²SCAN", "starting_structure": "a calculated one from the Materials Project"}, "ground_state": {"method": "r²SCAN", "program": "dft", "energy_above_hull_meV_per_atom": 61, "magnetic_order": "none"}, "notes_on_the_results": {"notes": ["The remaining notes are on the crystal's structure and ground state.", "The crystal's relaxation began in space group P-1 with 14 atoms in the primitive cell, and ended within 0.03 Å of the higher symmetry of space group C2/m.", "Another structure of this formula, one built by analogy with a form of ZnSb₂O₄, in space group P4_2/mbc, lies 12 meV per atom below the crystal."]}, "run_times": {"this_property": ["r²SCAN single point with band energies, 3 runs (7 atoms, 108 k-points): from 12 s (bands at 144 k-points) to 18 s (bands at 291 k-points) on 4 vCPUs (AMD EPYC), summing to 46 s.", "r²SCAN single point with band energies, 2 runs (7 atoms, 108 k-points, bands at 320 k-points): 10 to 19 s each on 16 vCPUs (Intel Xeon).", "BoltzTraP2, band interpolation and Boltzmann transport (7 atoms, 2 bands, 649 irreducible k-points): 13 s on 4 vCPUs (AMD EPYC).", "Together these used 12 vCPU-minutes."]}}